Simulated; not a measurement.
{"formula": "Ca14MgAl", "space_group": "Amm2", "property": "Bader charges", "method": {"name": "r²SCAN, with Bader's analysis of the density", "program": "our DFT code", "known_error": "In our tests on over 100 crystals, our DFT code's and VASP's mean charges of an element differed by 0.01 e in the median, and by about 0.3 e at most, in perchlorates, where our DFT code's match a calculation with all the electrons."}, "notes": ["Sites are numbered by element in the order of the structure's list, and are given only where an element's atoms differ by 0.05 e or more.", "A Bader charge is not an oxidation state: in a salt it's usually smaller, and in an alloy it also counts how the atoms share the space.", "Our own script averages the atoms' charges, and gives any maximum of the density on a bond between two like atoms of a non-metal or metalloid to those atoms.", "Electrons between the atoms, as in an electride, count as an atom's unless the density has a maximum there."], "values": {"mean_charges_e": {"Ca": 0.41, "Mg": -2.7, "Al": -3.03}, "charges_of_unlike_sites_e": {"Ca1": -0.49, "Ca2": -0.96, "Ca3": 0.83, "Ca4": 0.99, "Ca5": 0.95, "Ca6": -1.07, "Ca7": 0.95}, "mean_basin_volumes_Å3": {"Ca": 33.9, "Mg": 72.0, "Al": 70.2}}, "structure": {"cell": {"a": 9.786, "b": 11.211, "c": 11.254}, "sites": [["Ca", "2a", 0, 0, 0], ["Ca", "2a", 0, 0, 0.4877], ["Ca", "4c", 0.26, 0, 0.7401], ["Ca", "4c", 0.2946, 0, 0.2505], ["Ca", "4d", 0, 0.2458, 0.2436], ["Ca", "4e", 0.5, 0.23, 0.7394], ["Ca", "8f", 0.2801, 0.2444, 0.4927], ["Mg", "2b", 0.5, 0, 0.9879], ["Al", "2b", 0.5, 0, 0.508]], "relaxed_in": "r²SCAN", "starting_structure": "a calculated one from the Alexandria database"}, "ground_state": {"method": "r²SCAN", "program": "our DFT code", "energy_above_hull_meV_per_atom": 51, "magnetic_order": "none"}, "run_times": {"this_property": ["Our DFT code, r²SCAN single point with Bader charges (16 atoms, 360 k-points): 48 s on 16 vCPUs (AMD EPYC)."]}}